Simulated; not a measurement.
{"formula": "Sc4ZrCu", "space_group": "P4/mmm", "property": "magnetic ground state among collinear orders", "method": {"name": "r²SCAN", "program": "dft", "known_error": "On metals with no moment on V to Ni or in an f shell in our tests, it told rightly whether a magnet has a net moment or is an antiferromagnet in 4 of 7, gave moments to 7 of 18 that have no magnetic order, and made weak magnets' moments several times too large. Its competing phases and elements may have used any of our builds. Put on one zero, their energies agreed within 0.13 meV per atom in nine of ten, but about one magnetic run in fifty ended in another state."}, "values": {"magnetic_order": "none", "kind_of_order_is_decided_in_this_method": true, "net_moment_μB_per_formula_unit": 0.0}, "structure": {"cell": {"a": 3.205, "c": 12.928}, "sites": [["Sc", "2g", 0, 0, 0.3751], ["Sc", "2h", 0.5, 0.5, 0.1752], ["Zr", "1a", 0, 0, 0], ["Cu", "1d", 0.5, 0.5, 0.5]], "relaxed_in": "r²SCAN", "starting_structure": "a calculated one from the Alexandria database"}, "ground_state": {"method": "r²SCAN", "program": "dft", "energy_above_hull_meV_per_atom": 64}, "notes_on_the_results": {"notes": ["No lower state came from starting with parallel or opposed spins."]}}